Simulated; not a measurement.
{"formula": "BaNiSe2", "space_group": "P4/nmm", "property": "relaxed structure and formation energy", "method": {"name": "r²SCAN", "program": "dft", "known_error": "On magnetic metals in our tests, it missed measured formation enthalpies by 0.08 eV per atom and volumes by 2% on average. Its competing phases and elements may have used any of our builds. Put on one zero, their energies agreed within 0.13 meV per atom in nine of ten, but about one magnetic run in fifty ended in another state."}, "notes": ["A learned potential took the relaxation's first steps, and DFT finished it. No distortion of lower symmetry was looked for, except any that an order of spins or orbitals brings, so the crystal may be unstable against one.", "The hull is built from a list of measured and predicted phases of these elements, in the same method. Most of those were relaxed by a learned potential and then loosely by DFT, which in a few left the potential's cell as it was.", "In our tests the cohesive energies of 22 transition metals missed by 0.4 eV per atom on average, and a compound carries its elements' errors in proportion.", "The states at the Fermi level are averaged over about 0.1 eV.", "A label such as Se1 counts that element's sites, in the structure's order.", "The formation energy is relative to bcc Ba, ferromagnetic fcc Ni and trigonal Se.", "Our list of phases has no other structure of this formula, so none was compared.", "Without a U, r²SCAN can turn an insulating sulfide or selenide with moments into a metal, as r²SCAN did GaV₄S₈ in our tests, though most such metals had no gap in HSE06 either.", "r²SCAN can give a metal moments that are too large, or that the real one lacks, and can choose the wrong order."], "caution": "Some of these results are doubtful; see the notes after them.", "structure": {"origin_choice": 2, "cell": {"a": 4.659, "c": 9.276}, "sites": [["Ba", "2c", 0.25, 0.25, 0.3014], ["Ni", "2c", 0.25, 0.25, 0.9136], ["Se", "2a", 0.75, 0.25, 0], ["Se", "2c", 0.25, 0.25, 0.6538]], "relaxed_in": "r²SCAN", "before_relaxation": {"source": "a calculated one from the Open Quantum Materials Database", "space_group": "P4/nmm", "origin_choice": 2, "cell": {"a": 4.603, "c": 9.336}, "sites": [["Ba", "2c", 0.25, 0.25, 0.2975], ["Ni", "2c", 0.25, 0.25, 0.9081], ["Se", "2a", 0.75, 0.25, 0], ["Se", "2c", 0.25, 0.25, 0.65]]}}, "values": {"formation_energy_eV_per_atom": -1.333, "energy_above_hull_meV_per_atom": 35, "cohesive_energy_eV_per_atom": 4.27, "band_gap_eV": 0.0, "states_at_fermi_level_per_eV_per_atom": 0.26, "unenhanced_sommerfeld_coefficient_mJ_per_K2_per_mol_of_atoms": 0.6, "density_g_per_cm3": 5.84, "volume_Å3_per_atom": 25.16, "magnetic_order": "antiferromagnetic", "kind_of_order_is_decided_in_this_method": true, "net_moment_μB_per_formula_unit": 0.0, "dimensions_of_bonding": 3, "is_polar": false, "nearest_neighbours_Å": {"Ni–Se": 2.41, "Ba–Se": 3.27}, "neighbours": {"Ba": "9 Se (1 at 3.27, 4 at 3.32 and 4 at 3.64 Å) and 1 Ni at 3.60 Å", "Ni": "5 Se (1 at 2.41 and 4 at 2.46 Å) [NiSe₅ square pyramid]", "Se1": "4 Ni at 2.46 Å and 4 Ba at 3.64 Å", "Se2": "1 Ni at 2.41 Å and 5 Ba (1 at 3.27 and 4 at 3.32 Å)"}, "shortest_distances_of_other_pairs_Å": {"Ni–Ni": 3.66}, "lowest_mixture_of_other_formulas": [{"formula": "BaSe", "space_group": "Fm-3m", "share_of_atoms": 0.5, "formation_energy_eV_per_atom": -2.389, "structure_is_from": "the Materials Project"}, {"formula": "NiSe", "space_group": "P6_3/mmc", "share_of_atoms": 0.5, "formation_energy_eV_per_atom": -0.348, "structure_is_from": "the Materials Project"}], "energy_above_that_mixture_meV_per_atom": 35}, "notes_on_the_results": {"notes": ["Through its 9 Se, Ba shares faces with 4 Ba and 5 Ni, edges with 8 Ba, and corners with 4 Ba and 5 Ni. Through its 5 Se, Ni shares faces with 5 Ba, edges with 4 Ni, and corners with 5 Ba and 4 Ni (Ni–Se–Ni 142°).", "In its magnetic order, a distortion strains the crystal by up to 0.3%, which is averaged out in the structure that is given.", "It has no gap, as the valence and conduction bands overlap, by at least 0.24 eV."]}, "run_times": {"relaxation_and_ground_state": ["The learned potential PET-OMat, first guess at the structure, which DFT may not use (8 atoms): 8 s on 4 vCPUs (AMD EPYC).", "r²SCAN single point, 6 runs (8 atoms): from 8 s (216 k-points, light settings) to 38 s (432 k-points, spin-polarised) on 4 vCPUs (AMD EPYC), summing to 1.9 min.", "r²SCAN single point, 6 runs (16 atoms, spin-polarised): from 12 s (144 k-points, light settings) to 28 s (216 k-points) on 16 vCPUs (AMD EPYC), summing to 1.7 min.", "r²SCAN relaxation, 2 runs (spin-polarised): 20 s (16 atoms, 96 k-points, 5 steps) and 28 s (8 atoms, 192 k-points, 11 steps) on 16 vCPUs (AMD EPYC).", "r²SCAN single point with band energies, 3 runs (16 atoms, 216 k-points, spin-polarised): from 26 s (bands at 17 k-points) to 61 s (bands at 126 k-points) on 16 vCPUs (AMD EPYC), summing to 2.0 min.", "Together these used 80 vCPU-minutes."]}}